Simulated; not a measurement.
{"formula": "GeS2", "space_group": "Ibam", "property": "electric field gradients and quadrupole couplings", "method": {"name": "r²SCAN+rVV10", "program": "dft", "known_error": "In our tests on 74 crystals, 83 quadrupole couplings of various elements lay typically 10% from the measured ones, and within 25% four times in five, though small ones can be far off."}, "notes": ["The gradients are for atoms at rest. Vzz is the tensor's principal value of largest size. A coupling is the size of eQVzz/h, for the isotope's tabulated quadrupole moment Q (Stone, IAEA, INDC(NDS)-0833, 2021).", "The remaining notes are on the crystal's structure and ground state.", "The gap in r²SCAN+rVV10 is typically 20 to 30% too narrow, by our tests."], "caution": "Some of these results are doubtful; see the notes after them.", "values": {"sites": {"Ge": {"Vzz_1e21_V_per_m2": -2.32, "asymmetry": 0.82, "isotope": "73Ge", "quadrupole_coupling_size_MHz": 11.0, "highest_NQR_line_MHz": 1.72}, "S": {"Vzz_1e21_V_per_m2": -17.3, "asymmetry": 0.58, "Vzz_axis": "at 89° to its shortest bond (to Ge)", "isotope": "33S", "quadrupole_coupling_size_MHz": 29.0, "highest_NQR_line_MHz": 15.3}}}, "structure": {"cell": {"a": 5.999, "b": 8.789, "c": 5.859}, "sites": [["Ge", "4a", 0, 0, 0.25], ["S", "8j", 0.2075, 0.1283, 0]], "relaxed_in": "r²SCAN+rVV10", "starting_structure": "a calculated one from the Alexandria database"}, "ground_state": {"method": "r²SCAN+rVV10", "program": "dft", "energy_above_hull_meV_per_atom": 39, "magnetic_order": "none"}, "notes_on_the_results": {"notes": ["By Löwdin's projections, S's p orbital along the axis of Vzz holds 1.79 electrons, and the two across it 1.35 each on average. These counts move charge from anions to cations, so they compare only between sites with like neighbours, and to about 0.03 electron. In our tests such counts followed large changes of a gradient, but not always those of about 10%.", "Where the asymmetry is near 1, Vzz's sign and axis say little.", "The remaining notes are on the crystal's structure and ground state.", "The crystal lies 39 meV per atom above another structure of this formula, a measured one (COD 1528803) in space group I-42d, whose strongest bonds, judged by their lengths, form a three-dimensional network."]}, "run_times": {"this_property": ["r²SCAN+rVV10 single point with electric field gradients (6 atoms, 245 k-points): 10 s on 4 vCPUs (AMD EPYC).", "r²SCAN+rVV10 single point (6 atoms, 245 k-points): 9 s on 4 vCPUs (AMD EPYC).", "Together these used 76 vCPU-seconds."]}}